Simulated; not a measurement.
{"formula": "Mg3Ag5", "space_group": "Cmmm", "property": "electric field gradients and quadrupole couplings", "method": {"name": "r²SCAN", "program": "dft", "known_error": "In our tests on 74 crystals, 83 quadrupole couplings of various elements lay typically 10% from the measured ones, and within 25% four times in five, though small ones can be far off."}, "notes": ["The gradients are for atoms at rest. Vzz is the tensor's principal value of largest size. A coupling is the size of eQVzz/h, for the isotope's tabulated quadrupole moment Q (Stone, IAEA, INDC(NDS)-0833, 2021). A site's number counts its element's sites in the structure's order."], "caution": "Some of these results are doubtful; see the notes after them.", "structure": {"cell": {"a": 7.235, "b": 8.831, "c": 4.444}, "sites": [["Mg", "2a", 0, 0, 0], ["Mg", "4j", 0, 0.2684, 0.5], ["Ag", "2b", 0.5, 0, 0], ["Ag", "4e", 0.25, 0.25, 0], ["Ag", "4h", 0.2302, 0, 0.5]], "relaxed_in": "r²SCAN", "starting_structure": "a calculated one, made by putting other elements into a structure from the Materials Project or the Crystallography Open Database and relaxing it with the learned potential PET-OMat"}, "values": {"sites": {"Mg1": {"Vzz_1e21_V_per_m2": -0.46, "asymmetry": 0.06, "Vzz_axis": "along c", "isotope": "25Mg", "quadrupole_coupling_size_MHz": 2.2, "highest_NQR_line_MHz": 0.66}, "Mg2": {"Vzz_1e21_V_per_m2": -0.03}, "Ag1": {"Vzz_1e21_V_per_m2": 2.23, "asymmetry": 0.04}, "Ag2": {"Vzz_1e21_V_per_m2": -4.45, "asymmetry": 0.64}, "Ag3": {"Vzz_1e21_V_per_m2": -1.3, "asymmetry": 0.04}}}, "ground_state": {"method": "r²SCAN", "program": "dft", "energy_above_hull_meV_per_atom": 18, "magnetic_order": "none"}, "notes_on_the_results": {"notes": ["At Mg2, a coarser mesh of k-points changes the gradient by 32%.", "At Ag1, Ag2 and Ag3, a coarser mesh of k-points may change the gradient by up to a quarter, or by 0.04 × 10²¹ V/m² where it is small.", "At Mg2 the asymmetry comes out as 0.54, with Vzz along c, and 25Mg's coupling and highest NQR line as 0.14 and 0.04 MHz. Only Vzz is given as a value, and it shows only that the gradient is near zero, since in a metal so small a one may be mostly the k-mesh's noise.", "The remaining notes are on the crystal's structure and ground state.", "Another structure of this formula, one from OQMD in space group P4/mmm, lies 5 meV per atom below the crystal."]}, "run_times": {"this_property": ["r²SCAN single point with electric field gradients, 2 runs (8 atoms): 10 s (1,296 k-points) and 24 s (2,880 k-points) on 16 vCPUs (AMD EPYC)."]}}